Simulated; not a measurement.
{"formula": "K3Fe5F15", "space_group": "Pbam", "property": "a calculation that gave no result", "of": {"calculation": "small strains"}, "method": {"name": "small strains, for the crystal as relaxed in r²SCAN+U (U = 2.5 eV on Fe)", "program": "The DFT code for the ground state"}, "notes": ["The remaining notes are on the crystal's structure and ground state.", "r²SCAN+U can choose the wrong magnetic order, or give one to a crystal that really has none.", "With a U, an order of the d orbitals can distort a crystal far more than it really does."], "caution": "The crystal's structure or ground state is in some doubt; see the notes after the results.", "structure": {"cell": {"a": 12.637, "b": 12.838, "c": 7.958}, "sites": [["K", "4e", 0, 0, 0.2463], ["K", "8i", 0.1533, 0.3164, 0.2495], ["Fe", "2c", 0, 0.5, 0], ["Fe", "2d", 0, 0.5, 0.5], ["Fe", "4g", 0.0812, 0.7902, 0], ["Fe", "4g", 0.2147, 0.078, 0], ["Fe", "4h", 0.0794, 0.7906, 0.5], ["Fe", "4h", 0.2166, 0.0755, 0.5], ["F", "4f", 0, 0.5, 0.2422], ["F", "4g", 0.0058, 0.6512, 0], ["F", "4g", 0.0646, 0.1541, 0], ["F", "4g", 0.1331, 0.9362, 0], ["F", "4g", 0.1519, 0.4826, 0], ["F", "4g", 0.2234, 0.7316, 0], ["F", "4h", 0.0067, 0.6593, 0.5], ["F", "4h", 0.0634, 0.1492, 0.5], ["F", "4h", 0.1326, 0.9317, 0.5], ["F", "4h", 0.1537, 0.4781, 0.5], ["F", "4h", 0.22, 0.7307, 0.5], ["F", "8i", 0.078, 0.7942, 0.2559], ["F", "8i", 0.2054, 0.0836, 0.2513]], "relaxed_in": "r²SCAN+U (U = 2.5 eV on Fe)", "starting_structure": "a calculated one from the Materials Project"}, "ground_state": {"method": "r²SCAN+U", "program": "dft", "energy_above_hull_meV_per_atom": 5, "magnetic_order": "ferrimagnetic"}, "notes_on_the_results": {"notes": ["A strained cell's electrons did not reach self-consistency.", "The remaining notes are on the crystal's structure and ground state.", "The crystal's relaxation began in space group Pba2 with 46 atoms in the primitive cell, and didn't keep that symmetry.", "The ground state's Fermi level lies about 0.3 eV above a gap of about 1.8 eV, with 12 electrons between them for every 92 atoms, and less than 0.1 eV below a gap of about 0.6 eV, with 2 holes between them for every 92 atoms.", "The crystal comes out as a metal with its U, which suits insulators: a U favours moments, and an order of charges or orbitals that would open a gap can be missed."]}, "run_times": {"this_calculation": ["r²SCAN+U relaxation in a fixed cell for the elastic constants (92 atoms, 96 k-points, spin-polarised, 17 steps): 39 min on 32 vCPUs (Intel Xeon).", "r²SCAN+U relaxation in a fixed cell for the elastic constants, 3 runs (92 atoms, 96 k-points, spin-polarised): from 39 min (13 steps) to 81 min (15 steps) on 16 vCPUs (Intel Xeon), summing to 3.3 h.", "r²SCAN+U relaxation in a fixed cell for the elastic constants, with its SCF unconverged, 4 runs (92 atoms, 96 k-points, spin-polarised): 39 to 91 min each on 32 vCPUs (Intel Xeon), summing to 4.3 h.", "Together these used 210 vCPU-hours."]}}